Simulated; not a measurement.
{"formula": "Dy2HoIn3Te6", "space_group": "C2/m", "property": "band gap", "method": {"name": "HSE06, without phonons or spin–orbit coupling", "program": "our DFT code", "known_error": "We have no test on a narrow gap among heavy atoms with 4f electrons in the core, and in our tests on 56 compounds of Tl, Pb or Bi, HSE06 without spin–orbit coupling missed the measured gap by 0.5 eV on average, and was usually too wide."}, "notes": ["Spin–orbit coupling, which is left out, may narrow or close this gap.", "In our tests on 257 tellurides, it took 0.2 eV off the gap in the median, and up to 0.6.", "HSE06's band edges were sought on its k-mesh, at points where the ground state's bands lie at or near their edges, and where its own levels pointed to a narrower gap. So a place that symmetry doesn't fix is usually taken from those bands, and is only rough.", "Real 4f levels can lie within the gap, and absorb light below it.", "Coordinates of k are in the reciprocal axes of the conventional cell.", "The remaining notes are on the crystal's structure and ground state.", "Dy and Ho are calculated as trivalent, with their 4f electrons held in the core, so those moments and levels are left out. Their PAW files are pslibrary's, regenerated with an added f projector that was set by agreement with VASP.", "The ground state's values with spin–orbit coupling are our DFT code's without it, plus the changes that VASP finds in r²SCAN, since our DFT code can't add it with our PAW files that hold 4f electrons in the core."], "caution": "The crystal's structure or ground state is in some doubt; see the notes after the results.", "structure": {"cell": {"a": 7.545, "b": 13.067, "c": 8.41, "beta": 107.38}, "sites": [["Dy", "4g", 0, 0.3334, 0], ["Ho", "2a", 0, 0, 0], ["In", "2d", 0, 0.5, 0.5], ["In", "4h", 0, 0.167, 0.5], ["Te", "4i", 0.2588, 0, 0.7793], ["Te", "8j", 0.2395, 0.1661, 0.2203]], "relaxed_in": "r²SCAN+rVV10", "starting_structure": "a calculated one from the Alexandria database"}, "values": {"band_gap_eV": 0.17, "gap_type": "indirect", "valence_top_at": "zone-boundary point k = (0, 0, 0.5)", "conduction_bottom_at": "zone-boundary point k = (0.5, 0.5, −0.5)", "least_direct_gap_eV": 0.89, "least_direct_gap_at": "near k = (0, 0.1, 0.5)", "band_gap_with_spin_orbit_eV": null}, "ground_state": {"method": "r²SCAN+rVV10", "program": "our DFT code", "energy_above_hull_meV_per_atom": 20, "band_gap_eV": 0.0, "band_gap_with_spin_orbit_eV": 0.0, "magnetic_order_without_4f_moments": "none"}, "notes_on_the_results": {"notes": ["The gap with spin–orbit coupling isn't calculated, since our PAW files with 4f electrons in the core are only scalar-relativistic. The change that VASP finds in the ground state's gap can't stand in for it, since that gap is closed or may be inverted.", "The remaining notes are on the crystal's structure and ground state.", "The ground state's bands, in r²SCAN+rVV10, touch or overlap only slightly, and that functional can close a real gap."]}, "run_times": {"this_property": ["Our DFT code, HSE06 single point with band energies, 3 runs (12 atoms, 36 k-points): from 3.0 min (bands at 5 k-points) to 6.5 min (bands at 7 k-points) on 16 vCPUs, summing to 15 min."]}}